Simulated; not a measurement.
{"formula": "GeSb2Se4", "space_group": "R-3m", "property": "Seebeck coefficient against doping and temperature", "of": {"carriers": "holes"}, "method": {"name": "Boltzmann equation at a constant relaxation time, on HSE06's bands with spin–orbit coupling, as our own script fitted them to its levels and r²SCAN's", "program": "The DFT code and BoltzTraP2 26.3.1", "known_error": "In our tests on 16 doped crystals with gaps under 1 eV in r²SCAN, it missed 66 measured coefficients by 20 μV/K in the median, and nine in ten by under 70. Our checks add no k-points between the lines that a note describes, so a value can occasionally be off by several times what they show, above all where many bands cross near an edge, as in a supercell."}, "notes": ["Each mass is that of one parabolic band with as many holes and the same conductivity or Seebeck coefficient. Those are of the holes alone, and count the undoped crystal's own among them.", "The values without an axis are for grains of all orientations side by side.", "While one sign of carrier conducts, the coefficient depends on how the relaxation time changes with energy, and not on its length. The second set of values has scattering in proportion to the density of states, which in doped crystals missed measurements by more, nearly always falling short, and sometimes had the wrong sign.", "Doping only moves the Fermi level in the static crystal's bands, which is crude at 10²¹ per cm³. Phonon drag and polarons are left out, and whether the crystal can be so doped or so heated isn't calculated."], "caution": "Some of these results are doubtful; see the notes after them.", "structure": {"cell": {"a": 4.009, "c": 38.682}, "sites": [["Ge", "3a", 0, 0, 0], ["Sb", "6c", 0, 0, 0.4236], ["Se", "6c", 0, 0, 0.1302], ["Se", "6c", 0, 0, 0.2923]], "relaxed_in": "r²SCAN+rVV10", "starting_structure": "a calculated one from the Open Quantum Materials Database"}, "values": {"net_doping_per_cm3": [1e+18, 1e+19, 1e+20, 1e+21], "seebeck_coefficient_microvolt_per_K": {"300 K": [277, 122, 96, 40], "600 K": [314, 262, 175, 80], "900 K": [81, 317, 238, 112]}, "seebeck_coefficient_with_scattering_by_density_of_states_microvolt_per_K": {"300 K": [210, 59, -21, 10], "600 K": [196, 129, 12, 11], "900 K": [-21, 133, 56, 9]}, "seebeck_coefficient_by_axis_microvolt_per_K": {"a": {"300 K": [280, 126, 90, 37], "600 K": [302, 260, 166, 76], "900 K": [46, 300, 228, 107]}, "c": {"300 K": [264, 108, 126, 49], "600 K": [364, 271, 210, 92], "900 K": [257, 380, 271, 122]}}, "conductivity_over_relaxation_time_1e18_per_ohm_m_s": {"300 K": [0.15, 1.3, 10, 72], "600 K": [0.15, 1.1, 9.2, 67], "900 K": [0.56, 1.1, 8.1, 59]}, "conductivity_over_relaxation_time_by_axis_1e18_per_ohm_m_s": {"a": {"300 K": [0.17, 1.6, 12, 77], "600 K": [0.18, 1.4, 11, 71], "900 K": [0.7, 1.3, 9.4, 64]}, "c": {"300 K": [0.095, 0.76, 5.3, 62], "600 K": [0.086, 0.66, 5.7, 57], "900 K": [0.28, 0.66, 5.6, 51]}}, "undoped_seebeck_coefficient_microvolt_per_K": {"300 K": -47, "600 K": -4, "900 K": 18}, "undoped_seebeck_coefficient_with_scattering_by_density_of_states_microvolt_per_K": {"300 K": -79, "600 K": -46, "900 K": -53}, "undoped_seebeck_coefficient_by_axis_microvolt_per_K": {"a": {"300 K": -82, "600 K": -32, "900 K": -16}, "c": {"300 K": 118, "600 K": 156, "900 K": 204}}, "undoped_conductivity_over_relaxation_time_1e18_per_ohm_m_s": {"300 K": 0.0018, "600 K": 0.096, "900 K": 0.56}, "undoped_conductivity_over_relaxation_time_by_axis_1e18_per_ohm_m_s": {"a": {"300 K": 0.0022, "600 K": 0.12, "900 K": 0.71}, "c": {"300 K": 0.00095, "600 K": 0.044, "900 K": 0.26}}, "undoped_carriers_of_each_sign_per_cm3": {"300 K": 5600000000000000.0, "600 K": 3.8e+17, "900 K": 2.8e+18}, "fermi_level_below_the_valence_band_top_eV": {"300 K": [-0.01, 0.08, 0.25, 0.45], "600 K": [-0.1, 0.03, 0.2, 0.43], "900 K": [-0.15, -0.06, 0.14, 0.4]}, "conductivity_mass_in_electron_masses": {"300 K": [0.19, 0.22, 0.28, 0.39], "600 K": [0.24, 0.25, 0.3, 0.42], "900 K": [0.3, 0.31, 0.35, 0.47]}, "seebeck_mass_in_electron_masses": {"300 K": [0.18, 0.21, 0.74, 1.4], "600 K": [0.32, 0.38, 0.83, 1.4], "900 K": [0.64, 0.68, 0.96, 1.4]}, "highest_power_factor_over_relaxation_time_1e10_W_per_m_K2_s": {"300 K": 17, "600 K": 48, "900 K": 78}, "doping_at_that_power_factor_per_cm3": {"300 K": 4e+20, "600 K": 5e+20, "900 K": 6e+20}, "seebeck_coefficient_at_that_power_factor_microvolt_per_K": {"300 K": 72, "600 K": 112, "900 K": 137}, "with_a_coefficient_of_at_least_100_microvolt_per_K": {"highest_power_factor_over_relaxation_time_1e10_W_per_m_K2_s": {"300 K": 2.1}, "doping_at_that_power_factor_per_cm3": {"300 K": 2e+19}, "seebeck_coefficient_at_that_power_factor_microvolt_per_K": {"300 K": 100}}, "gap_of_these_bands_eV": 0.3}, "ground_state": {"method": "r²SCAN+rVV10", "program": "dft", "energy_above_hull_meV_per_atom": 30, "magnetic_order": "none"}, "notes_on_the_results": {"notes": ["The bands are r²SCAN's, corrected by a fit to HSE06's own levels at 35 k-points. Near the edges the fit misses a point that is left out of it by about 2 meV, on average.", "The bands have a gap of 0.30 eV, against a gap of 0.20 eV in r²SCAN with spin–orbit coupling. HSE06 was made self-consistent on a thin k-mesh, which can widen a narrow gap by about 0.05 eV.", "The sums count the calculated bands' states within 1.2 eV of the band edges, with BoltzTraP2's limit on the Fermi function's argument (fd._FD_XMAX) set to 60. For the second set, our script finds the mean squared velocity at each energy in bins of 0.005 meV, on up to eight randomly shifted k-meshes.", "BoltzTraP2 interpolated the bands from 1,671 k-points that symmetry leaves distinct, and misses further points near the edges by about 1 meV. The crystal's lattice planes lie up to 12.9 Å apart, so each k-point near a band edge was put on a line of 16 across the zone, at right angles to those planes. As a check, the sums were repeated with lines of half as many, and with a Fourier series that is smoother from one line to the next, and on a coarser mesh of the interpolated bands, each time with other random shifts. That changes the given tables of Seebeck coefficients and conductivities by 2% or less, with a coefficient's size taken as at least 86 μV/K and at most 500.", "The undoped crystal's own electrons and holes change the coefficient by 10 μV/K or more up to 10¹⁸ per cm³ at 600 K and up to 10¹⁹ at 900 K, and the second set's often at heavier doping and lower temperature too. Those values hang on the gap, and on giving electrons and holes the same relaxation time.", "The undoped values hang on the gap, and the coefficient above all on the assumption that electrons and holes have the same relaxation time. At 900 K the two sets disagree even in its sign, so the bands alone don't settle it. At 300 K they hold only for a perfect crystal, since a real one's defects can outnumber so few carriers.", "The highest power factor is sought among the dopings of 10¹⁷ to 10²¹ per cm³ that give the coefficient the carriers' own sign, and leave the Fermi level within 0.5 eV of the gap. At 300 K its coefficient is under 100 μV/K in size, so the carriers' own conduction of heat would leave a poor thermoelectric.", "The remaining notes are on the crystal's structure and ground state.", "In r²SCAN+rVV10, a gap as narrow as this crystal's is often half the real one, or less."]}, "run_times": {"this_property": ["r²SCAN single point, 2 runs (7 atoms): 5 s (64 k-points) and 7 s (256 k-points) on 4 vCPUs (AMD EPYC).", "r²SCAN single point with band energies, 3 runs (7 atoms, 128 k-points): from 5 s (bands at 3 k-points) to 12 s (bands at 89 k-points) on 4 vCPUs, summing to 23 s.", "r²SCAN+SOC single point with band energies, 4 runs (7 atoms, 98 k-points): from 11 s (bands at 30 k-points) to 26 s (bands at 128 k-points) on 16 vCPUs (AMD EPYC), summing to 67 s.", "r²SCAN+SOC single point with band energies, 3 runs (7 atoms, 98 k-points): from 17 s (bands at 3 k-points) to 19 s (bands at 6 k-points) on 4 vCPUs (AMD EPYC), summing to 54 s.", "Gaussian-process model of a hybrid's correction to the bands, 3 runs: 1 to 2 s each on 4 vCPUs (AMD EPYC), summing to 4 s.", "HSE06+SOC single point with band energies, 2 runs (7 atoms, 25 k-points, light settings): 86 s (bands at 12 k-points) and 1.7 min (bands at 18 k-points) on 16 vCPUs (AMD EPYC).", "r²SCAN+SOC single point with band energies, 11 runs (7 atoms, 98 k-points): from 22 s to 91 s (both of those: bands at 132 k-points) on 16 vCPUs (Intel Xeon), summing to 5.9 min.", "BoltzTraP2, band interpolation and Boltzmann transport, 4 runs (7 atoms, 7 bands): from 29 s (851 irreducible k-points) to 61 s (1,671 irreducible k-points) on 4 vCPUs (AMD EPYC), summing to 2.9 min.", "Together these used 3.0 vCPU-hours."]}}